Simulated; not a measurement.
{"formula": "NaIrH2Cl8", "space_group": "C2/m", "property": "effective masses", "method": {"name": "r²SCAN+rVV10 without spin–orbit coupling or phonons, as the bare bands' conductivity masses, averaged over each edge's carriers at 300 K", "program": "The DFT code and BoltzTraP2 26.3.1"}, "notes": ["A carrier's mass is the harmonic mean over directions.", "The distance to the next band is the least at one k-point, among the states within 0.1 eV of the edge.", "Spin–orbit coupling on its heavy atoms can change the masses markedly.", "The moments are held in their order, which a real crystal may have lost at 300 K. Another order, even of nearly the same energy, can halve or double a heavy mass.", "Values are capped at 50 mₑ. A heavier mass is only rough, and the interpolation's noise can make it far too light.", "The remaining notes are on the crystal's structure and ground state.", "Without a U, the gap in r²SCAN+rVV10 of a compound with moments on an open d shell can be several times too narrow.", "The magnetic orders were compared without spin–orbit coupling, which is strong on Ir, and can change which is lowest.", "r²SCAN+rVV10 can choose the wrong magnetic order, or give one to a crystal that really has none."], "caution": "Some of these results are doubtful; see the notes after them.", "structure": {"cell": {"a": 9.58, "b": 7.202, "c": 7.679, "beta": 92.66}, "sites": [["Na", "2a", 0, 0, 0], ["Ir", "2c", 0, 0, 0.5], ["H", "4i", 0.2876, 0, 0.8125], ["Cl", "4i", 0.2375, 0, 0.5048], ["Cl", "4i", 0.2947, 0, 0.9818], ["Cl", "8j", 0.0051, 0.2293, 0.7122]], "relaxed_in": "r²SCAN+rVV10", "starting_structure": "a calculated one from the Alexandria database"}, "values": {"electron_mass_mₑ": 17, "electron_masses_by_direction_mₑ": {"normal to the bc plane": 12, "along b": 13, "along c": "over 50"}, "electron_density_of_states_mass_mₑ": 16, "effective_density_of_conduction_states_at_300_K_per_cm3": 1.5e+21, "distance_to_the_next_conduction_band_of_its_spin_eV": 0.0, "hole_mass_mₑ": 4.6, "hole_masses_by_direction_mₑ": {"along b": 2.5, "along c": 4.9, "normal to the bc plane": 24}, "hole_density_of_states_mass_mₑ": 4.6, "effective_density_of_valence_states_at_300_K_per_cm3": 2.5e+20, "distance_to_the_next_valence_band_of_its_spin_eV": 0.25}, "ground_state": {"method": "r²SCAN+rVV10", "program": "dft", "energy_above_hull_meV_per_atom": 18, "magnetic_order": "antiferromagnetic"}, "notes_on_the_results": {"notes": ["Electrons: 11.5 mₑ normal to the bc plane, 12.8 along b and 120 along c, with a harmonic mean of 17.3. Their density-of-states mass, with all bands and valleys, is 15.6 mₑ. At the edge's own wavevector, the next band of its spin lies 0.15 eV higher. Among the states within 0.1 eV of the edge, that vertical distance falls to zero.", "The gap of these bands, 0.25 eV, is well under HSE06's, 1.27, so their edges may be other states than the real ones, or have other shapes.", "The magnetic cell is twice as large as the crystal's primitive cell. That folds the bands, so the next band can be the same one, brought from another wavevector.", "The remaining notes are on the crystal's structure and ground state.", "The crystal's relaxation began in space group P-1 with 12 atoms in the primitive cell, and ended within 0.03 Å of the higher symmetry of space group C2/m.", "By the formula's charges, its Ir has four 5d electrons, and in an octahedron spin–orbit coupling usually leaves such an ion with no moment (J = 0). So the real crystal may well have no moments on Ir, and no order of them. In our tests K₂OsBr₆ and Ba₂YIrO₆ kept their moments even with the coupling, though both are really non-magnetic (Warzanowski et al., doi:10.1103/PhysRevB.108.125120, 2023; and Hammerath et al., arXiv:1707.06027, 2017)."], "on_the_method": {"known_error": "We have no test on magnets or on bands as narrow as its electrons' and holes', whose masses depend strongly on the functional, and whose real carriers often hop as small polarons."}}, "run_times": {"this_property": ["r²SCAN+rVV10 single point with band energies, 5 runs (24 atoms, 72 k-points, spin-polarised): from 30 s (bands at 50 k-points) to 98 s (bands at 320 k-points) on 16 vCPUs, summing to 4.8 min.", "BoltzTraP2, band interpolation and Boltzmann transport (24 atoms, 10 bands, 362 irreducible k-points): 7 s on 4 vCPUs (AMD EPYC).", "Together these used 77 vCPU-minutes."]}}